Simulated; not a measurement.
{"material": "amorphous SiO₂/largely crystalline HfO₂ with an oxide layer of 75% Ce and 25% Ac", "family": "dipole layers between amorphous silica and largely crystalline hafnia", "design": {"dopant": "Ac", "codopant": "Ce", "share": 75}, "added_cations_1e14_per_cm2": {"Ac": 1.81, "Ce": 5.44}, "method": "Learned potentials made this structure. NEP89 quenched the two films, and PET-MAD relaxed them, and then, with every mass set to 25 u, melted the middle of the stack at 5000 K, held it at 3200 K for 4.5 ps, cooled it to 1400 K in 9 ps and then to 100 K, and relaxed it. r²SCAN at 500 eV (PAW, Γ point, dipole correction) then relaxed it for up to 12 steps, towards 0.12 eV/Å. Atoms tagged 0 stayed where the potentials put them, and those tagged 2 moved as one body. The undoped stacks' and crystalline oxides' values were calculated beforehand in the DFT code, with the same PAW files. A threshold shift is the vacuum step of a blank, which is the same stack with a layer of HfO₂, less this stack's.", "check_against_measurements": "This method missed its check: for six elements, differences between mean shifts were 0.32 V off, where 0.25 was allowed and predicting no change gives 0.44. That supports a large change's direction, and not its size. The other quantities are unchecked. No measured shift was compared for Ac. No measured shift was compared for Ce.", "limits": "There is no silicon channel, gate metal or fixed charge, and the layer was put at the interface by hand. The potentials have no explicit long-range electrostatics. PET-MAD's energies favour large dipoles more than r²SCAN's do, so it probably exaggerates differences between layers. The slab's free faces can set its gap. The melt's height is fixed by an assumed volume for each oxide, which the added thickness mostly repeats.", "note": "This is one small glass. Its step scatters from glass to glass by 0.6 to 1.2 V, depending on the layer, so only the mean of many is a prediction. A state's shares are as the DFT code divides it among the atoms, and another division would give other shares.", "zero_of_the_shifts": "The blank only adds HfO₂ to HfO₂, which should shift nothing, yet its vacuum step lies 0.26 ± 0.05 V from that of the stack with no layer, for an unknown cause. So the zero of these shifts is unsure by about that much, and those from the blank were mostly more negative than the measured ones.", "threshold_shift_of_all_cells_V": {"mean": -0.595, "standard_error": 0.069, "cells": 121, "mean_from_the_stack_with_no_layer": -0.328}, "r2SCAN": {"vacuum_step_hafnia_less_silica_eV": -1.02, "slab_gap_eV": 1.276, "highest_filled_state_shares": {"O": 0.95, "Si": 0.0, "Hf": 0.05, "Ac": 0.0, "Ce": 0.0}, "lowest_empty_state_shares": {"O": 0.04, "Si": 0.0, "Hf": 0.0, "Ac": 0.0, "Ce": 0.96}, "threshold_shift_V": -0.602, "largest_force_left_eV_per_angstrom": 0.085, "dopants": {"Ac": {"effective_coordination_number": 6.9, "oxygen_bond_angstrom": 2.569, "share_of_its_oxygens_on_Si": 0.14, "share_of_its_oxygens_on_Hf": 0.71}, "Ce": {"effective_coordination_number": 4.91, "oxygen_bond_angstrom": 2.22, "share_of_its_oxygens_on_Si": 0.38, "share_of_its_oxygens_on_Hf": 0.54}}, "Si_O_Si_bridges": 42, "oxygens_on_one_Si": 12, "O_O_bonds": 0}, "structure_from_the_learned_potentials": {"cell_angstrom": [10.5, 10.5, 29.0], "elements": "O Si O Si O O O Si Si Si Si O O O O O O O Si O O O O O O O O Si Si O O O Si Si Si Si O O O O O Si O Si Si O O Si O O O Si Si Si O O Si O O O O O O O O O O Si Si O O Si O O O O Hf O Hf O Hf O O O O O O O Hf O O O O Hf O Hf Hf Hf Hf Hf O O O O O O O O Hf Hf O O O O O O O O Hf Hf O O Hf O Hf O O Hf O Hf O Hf O O Hf O Hf O Hf Hf O Hf O O O Ac Ce O O Ce O Ce O O Ce Ce O Ac O O O O O O O Ce O", "tags": "11100011011101111000110011011101001011001111000111100000000100000100000112211211111112122112122122112222121111211122211212222222211211212212112211111111111111111111111", "positions_angstrom": [[8.834, 3.59, 10.575], [3.531, 2.415, 13.402], [6.594, 2.623, 9.652], [8.991, 2.382, 6.172], [5.299, 9.043, 7.072], [9.316, 6.219, 5.086], [3.402, 7.666, 11.298], [9.386, 2.138, 11.016], [4.609, 7.704, 7.655], [1.967, 2.918, 10.861], [6.813, 9.384, 13.237], [1.945, 9.842, 9.899], [9.418, 9.768, 7.434], [3.102, 3.138, 14.828], [7.143, 5.262, 9.582], [0.64, 5.123, 11.987], [3.998, 5.44, 9.512], [3.86, 3.095, 7.96], [1.38, 1.75, 6.532], [6.755, 5.609, 5.079], [2.719, 3.356, 12.284], [4.83, 7.801, 9.234], [10.026, 8.776, 5.086], [5.055, 3.831, 5.82], [6.73, 3.986, 11.995], [8.757, 1.144, 9.848], [8.08, 2.36, 7.526], [4.433, 6.76, 10.416], [10.469, 6.173, 10.978], [9.421, 7.072, 11.918], [10.437, 7.407, 7.284], [8.035, 4.643, 14.364], [5.292, 5.45, 5.753], [2.692, 6.386, 6.104], [2.57, 0.693, 9.192], [8.342, 5.941, 8.712], [5.543, 6.38, 11.53], [9.711, 5.755, 9.593], [0.071, 2.704, 6.445], [8.96, 0.892, 5.468], [2.012, 3.96, 9.616], [0.868, 8.804, 10.482], [0.503, 2.239, 11.045], [9.617, 8.517, 12.699], [9.948, 10.167, 5.936], [8.339, 5.241, 7.272], [8.464, 3.611, 5.254], [7.53, 1.551, 8.83], [9.921, 8.424, 14.246], [0.524, 9.191, 12.035], [5.434, 9.555, 12.405], [4.161, 2.634, 6.438], [5.199, 0.071, 7.587], [8.218, 5.172, 5.652], [0.951, 0.298, 5.933], [2.693, 2.35, 5.766], [10.4, 7.28, 5.653], [2.547, 5.174, 7.197], [3.906, 0.121, 8.565], [10.012, 9.011, 9.682], [8.208, 7.57, 8.553], [5.4, 6.366, 7.12], [3.919, 6.022, 5.069], [6.625, 0.3, 8.294], [1.715, 1.569, 8.095], [2.916, 1.659, 10.428], [4.995, 1.237, 6.46], [9.597, 8.398, 8.284], [3.162, 4.442, 8.524], [3.12, 7.67, 6.998], [1.366, 6.71, 5.252], [7.239, 3.893, 10.462], [7.779, 4.224, 18.127], [1.763, 9.642, 23.926], [1.764, 6.145, 23.931], [7.808, 6.455, 16.71], [4.303, 4.402, 19.648], [1.761, 2.642, 23.927], [6.277, 9.615, 18.355], [3.837, 9.311, 14.711], [4.052, 1.194, 19.465], [5.271, 4.974, 17.909], [0.206, 6.121, 20.192], [5.466, 6.083, 20.274], [5.001, 9.65, 20.067], [4.168, 4.395, 21.917], [10.261, 7.777, 17.977], [9.418, 4.4, 21.916], [2.914, 7.893, 23.502], [3.693, 0.115, 17.491], [0.388, 2.836, 20.312], [9.421, 7.892, 21.918], [0.092, 5.534, 15.493], [2.91, 0.893, 23.499], [6.689, 0.895, 22.114], [9.423, 4.22, 19.663], [0.328, 9.643, 22.397], [5.579, 6.144, 22.401], [4.002, 7.688, 19.871], [9.464, 7.727, 19.834], [9.414, 0.899, 21.914], [1.443, 4.395, 22.112], [9.454, 9.647, 23.865], [9.452, 2.647, 23.867], [8.246, 5.971, 19.913], [9.456, 6.144, 23.873], [5.236, 5.183, 14.977], [2.97, 5.896, 19.438], [1.938, 9.705, 17.872], [7.491, 2.086, 17.657], [6.693, 4.396, 22.111], [10.328, 4.61, 17.92], [6.736, 7.961, 14.087], [2.174, 8.049, 16.725], [4.164, 0.894, 21.917], [7.015, 6.144, 23.93], [4.205, 9.645, 23.875], [8.546, 2.695, 15.998], [4.321, 3.932, 16.36], [8.16, 0.895, 23.499], [0.22, 0.175, 17.679], [4.205, 6.142, 23.87], [8.164, 7.894, 23.501], [1.448, 7.894, 22.111], [2.91, 4.392, 23.501], [7.012, 2.646, 23.928], [6.695, 7.893, 22.113], [5.575, 2.646, 22.401], [7.014, 9.643, 23.928], [10.487, 0.968, 19.541], [5.876, 1.107, 18.505], [5.576, 9.643, 22.402], [8.82, 2.186, 19.179], [10.322, 9.589, 20.277], [0.325, 2.645, 22.398], [3.631, 2.993, 18.294], [8.162, 4.395, 23.5], [1.439, 0.894, 22.11], [8.904, 4.739, 16.277], [0.327, 6.145, 22.401], [5.148, 2.697, 20.354], [6.856, 6.192, 18.51], [4.17, 7.9, 21.92], [4.202, 2.644, 23.869], [5.222, 7.698, 18.255], [4.38, 7.349, 15.888], [3.296, 9.251, 12.65], [5.832, 2.452, 16.183], [7.683, 8.247, 18.898], [1.654, 5.276, 14.036], [2.296, 8.424, 19.329], [4.816, 0.509, 15.49], [6.935, 0.166, 14.286], [1.118, 7.212, 10.401], [7.379, 2.47, 13.925], [1.357, 6.26, 17.859], [8.228, 9.332, 12.402], [8.831, 8.798, 16.236], [2.734, 6.89, 13.889], [3.029, 0.882, 13.38], [7.95, 0.135, 17.537], [5.933, 9.359, 16.419], [8.802, 1.811, 12.49], [2.837, 5.341, 16.423], [2.08, 0.717, 19.451], [6.58, 5.844, 13.286], [5.15, 2.291, 13.497]]}, "structure_after_r2SCAN": {"cell_angstrom": [10.5, 10.5, 29.0], "elements": "O Si O Si O O O Si Si Si Si O O O O O O O Si O O O O O O O O Si Si O O O Si Si Si Si O O O O O Si O Si Si O O Si O O O Si Si Si O O Si O O O O O O O O O O Si Si O O Si O O O O Hf O Hf O Hf O O O O O O O Hf O O O O Hf O Hf Hf Hf Hf Hf O O O O O O O O Hf Hf O O O O O O O O Hf Hf O O Hf O Hf O O Hf O Hf O Hf O O Hf O Hf O Hf Hf O Hf O O O Ac Ce O O Ce O Ce O O Ce Ce O Ac O O O O O O O Ce O", "tags": "11100011011101111000110011011101001011001111000111100000000100000100000112211211111112122112122122112222121111211122211212222222211211212212112211111111111111111111111", "positions_angstrom": [[8.78, 3.585, 10.649], [3.423, 2.195, 13.298], [6.574, 2.619, 9.611], [8.991, 2.382, 6.172], [5.299, 9.043, 7.072], [9.316, 6.219, 5.086], [3.327, 7.562, 11.217], [9.359, 2.12, 11.017], [4.609, 7.704, 7.655], [1.931, 2.934, 10.842], [6.785, 9.31, 13.17], [1.947, 9.854, 9.916], [9.418, 9.768, 7.434], [3.083, 2.746, 14.814], [7.146, 5.264, 9.595], [0.692, 5.089, 11.87], [4.048, 5.404, 9.491], [3.86, 3.095, 7.96], [1.38, 1.75, 6.532], [6.755, 5.609, 5.079], [2.672, 3.315, 12.298], [4.841, 7.801, 9.229], [10.026, 8.776, 5.086], [5.055, 3.831, 5.82], [6.592, 3.914, 11.948], [8.752, 1.153, 9.828], [8.08, 2.36, 7.526], [4.435, 6.735, 10.378], [10.492, 6.14, 10.881], [9.431, 6.999, 11.832], [10.437, 7.407, 7.284], [7.986, 4.461, 14.234], [5.292, 5.45, 5.753], [2.692, 6.386, 6.104], [2.571, 0.701, 9.19], [8.342, 5.941, 8.712], [5.552, 6.406, 11.492], [9.728, 5.683, 9.526], [0.071, 2.704, 6.445], [8.96, 0.892, 5.468], [1.998, 3.99, 9.608], [0.854, 8.801, 10.449], [0.474, 2.245, 11.023], [9.616, 8.419, 12.658], [9.948, 10.167, 5.936], [8.339, 5.241, 7.272], [8.464, 3.611, 5.254], [7.525, 1.547, 8.814], [9.9, 8.233, 14.198], [0.512, 9.116, 12.015], [5.449, 9.467, 12.283], [4.161, 2.634, 6.438], [5.199, 0.071, 7.587], [8.218, 5.172, 5.652], [0.951, 0.298, 5.933], [2.693, 2.35, 5.766], [10.4, 7.28, 5.653], [2.547, 5.174, 7.197], [3.906, 0.121, 8.565], [9.995, 9.044, 9.673], [8.208, 7.57, 8.553], [5.4, 6.366, 7.12], [3.919, 6.022, 5.069], [6.625, 0.3, 8.294], [1.715, 1.569, 8.095], [2.908, 1.704, 10.392], [4.995, 1.237, 6.46], [9.597, 8.398, 8.284], [3.162, 4.442, 8.524], [3.12, 7.67, 6.998], [1.366, 6.71, 5.252], [7.194, 3.874, 10.444], [7.634, 4.097, 17.965], [1.623, 9.48, 23.711], [1.624, 5.982, 23.715], [7.737, 6.296, 16.527], [4.192, 4.249, 19.445], [1.621, 2.48, 23.711], [6.21, 9.475, 18.292], [3.856, 9.322, 14.629], [3.851, 1.002, 19.251], [5.147, 4.877, 17.695], [0.101, 5.961, 19.979], [5.348, 5.904, 20.069], [4.87, 9.547, 19.893], [4.028, 4.232, 21.702], [10.25, 7.714, 17.79], [9.277, 4.238, 21.7], [2.774, 7.731, 23.287], [3.436, -0.112, 17.339], [0.256, 2.679, 20.087], [9.281, 7.73, 21.702], [0.034, 5.343, 15.339], [2.77, 0.731, 23.284], [6.549, 0.733, 21.898], [9.284, 4.088, 19.513], [0.188, 9.48, 22.182], [5.438, 5.982, 22.186], [3.859, 7.518, 19.676], [9.387, 7.573, 19.627], [9.274, 0.737, 21.699], [1.303, 4.232, 21.897], [9.314, 9.484, 23.65], [9.312, 2.485, 23.651], [8.134, 5.838, 19.745], [9.316, 5.982, 23.657], [5.147, 5.044, 14.728], [2.86, 5.737, 19.2], [1.673, 9.488, 17.767], [7.333, 1.999, 17.556], [6.553, 4.234, 21.896], [10.196, 4.458, 17.746], [6.705, 7.897, 14.036], [2.144, 7.838, 16.637], [4.024, 0.732, 21.701], [6.875, 5.982, 23.714], [4.065, 9.483, 23.659], [8.43, 2.524, 15.922], [4.208, 3.8, 16.203], [8.02, 0.733, 23.283], [0.038, 0.077, 17.458], [4.065, 5.98, 23.655], [8.024, 7.731, 23.285], [1.308, 7.732, 21.895], [2.77, 4.23, 23.285], [6.872, 2.484, 23.712], [6.555, 7.731, 21.897], [5.434, 2.483, 22.185], [6.874, 9.481, 23.712], [10.242, 0.836, 19.326], [5.589, 0.94, 18.066], [5.436, 9.481, 22.186], [8.584, 2.12, 19.136], [10.205, 9.443, 20.049], [0.185, 2.482, 22.182], [3.505, 2.881, 18.035], [8.022, 4.233, 23.285], [1.299, 0.731, 21.895], [8.813, 4.584, 16.134], [0.187, 5.983, 22.186], [5.019, 2.502, 20.097], [6.758, 6.058, 18.332], [4.03, 7.738, 21.704], [4.062, 2.482, 23.654], [5.142, 7.581, 18.118], [4.351, 7.254, 15.742], [3.297, 9.17, 12.57], [5.801, 2.425, 15.97], [7.626, 8.064, 18.676], [1.639, 5.253, 13.922], [2.156, 8.286, 19.254], [4.746, 0.435, 15.596], [6.903, 0.075, 14.243], [1.089, 7.213, 10.279], [7.234, 2.346, 13.823], [1.24, 6.077, 17.632], [8.227, 9.239, 12.379], [8.68, 8.764, 16.122], [2.692, 6.922, 13.758], [2.769, 0.744, 13.063], [7.885, 0.055, 17.7], [5.935, 9.25, 16.355], [8.77, 1.724, 12.474], [2.736, 5.203, 16.104], [1.886, 0.579, 19.252], [6.575, 5.784, 13.216], [5.036, 2.014, 13.34]]}, "run_times": ["melt and quench of 2 cells with the learned potential PET-MAD, 64 runs (167 atoms): 2,176 to 5,663 s each on 4 vCPUs (AMD EPYC, Intel Xeon).", "r²SCAN relaxation, 126 runs (167 atoms): 623 to 8,731 s each on 16 vCPUs (AMD EPYC, Intel Xeon).", "HSE06 single point, 4 runs (167 atoms): 1,169 to 1,828 s each on 16 vCPUs (AMD EPYC, Intel Xeon).", "r²SCAN relaxation, with no result as it passed its time limit: 21,604 s on 16 vCPUs (Intel Xeon)."]}